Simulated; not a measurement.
{"formula": "CdGeP2", "space_group": "I-42d", "property": "an insulator's quasiparticle gap, as photoemission measures it", "method": {"name": "G₀W₀, starting from the crystal as relaxed in r²SCAN", "program": "dft", "settings": {"start": "r²SCAN"}, "as_run": ["G₀W₀ from r²SCAN, by the DFT code, on the structure that r²SCAN relaxed in the DFT code, with the screening's full dependence on frequency and without spin–orbit coupling or phonons."], "by_quantity": ["band gap, least direct gap: G₀W₀ from r²SCAN"], "in_general": "One step of many-body perturbation theory corrects a starting functional's band edges for screened exchange and correlation. Excitons, phonons and spin–orbit coupling, which usually lower absorption edges, are left out. Started from r²SCAN it averaged 0.1 eV above 24 simple solids' measured gaps, and started from HSE06 0.3, scattering by 0.2. From r²SCAN, shallow filled d levels left gaps too narrow, by 1.4 eV in CuCl and 0.5 in ZnO, probably partly because our basis is incomplete. The DFT code calculates the quasiparticle levels. Our own scripts extrapolate them in plane waves and k-points, interpolate the corrections onto the crystal's denser bands, and for heavy atoms may estimate spin–orbit coupling from its effect in r²SCAN."}, "notes": ["G₀W₀ from r²SCAN, by the DFT code, on the structure that r²SCAN relaxed in the DFT code, with the screening's full dependence on frequency and without spin–orbit coupling or phonons."], "structure": {"cell": {"a": 5.76, "c": 10.828}, "sites": [["Cd", "4a", 0, 0, 0], ["Ge", "4b", 0, 0, 0.5], ["P", "8d", 0.2834, 0.25, 0.125]], "relaxed_in": "r²SCAN", "starting_structure": "a measured one from the Crystallography Open Database"}, "values": {"band_gap_by_G₀W₀_from_r²SCAN_in_eV": 1.65, "least_direct_gap_by_G₀W₀_from_r²SCAN_in_eV": 1.65, "excess_of_the_least_direct_gap_over_the_band_gap_by_G₀W₀_from_r²SCAN_in_eV": 0}, "notes_on_the_results": {"notes": ["Band gap by G₀W₀: 1.65 eV, direct, at Γ.", "In r²SCAN, G₀W₀'s two edge states lie 1.25 eV apart. With bare exact exchange in place of r²SCAN's exchange and correlation they would lie 6.6 eV apart, so screening takes back 5.0 eV. The quasiparticles' weights Z are 0.76 at the top and 0.78 at the bottom.", "Convergence: 64 k-points, with the screening and the empty bands cut off at 100 eV, give an unconverged 1.71 eV. Extrapolating the mesh, from 32 and 64 points, changes that by +0.02 eV. Extrapolating the basis, by runs with harder PAW files and cutoffs of up to 260 eV on a coarser mesh, and by a remainder that is fitted to higher cutoffs in small cells, changes it by −0.08 eV. The numerical error is about ±0.06 eV, mostly from the basis.", "Spin–orbit coupling changes r²SCAN's gap by under 0.02 eV."], "on_the_method": {"caveats": ["The numerical error is about ±0.06 eV, mostly from the basis."], "uncertainty_of_the_calculation": {"band gap": "0.06 eV"}}}, "run_times": {"this_calculation": ["G₀W₀@r²SCAN quasiparticle energies with their ground state, 5 runs (8 atoms): from 14 s (4 k-points, 452 bands, 100 eV screening cutoff) to 12 min (4 k-points, 1,754 bands, 260 eV screening cutoff) on 4 vCPUs (AMD EPYC), summing to 16 min.", "G₀W₀@r²SCAN quasiparticle energies with their ground state (8 atoms, 4×4×4 k-mesh, 452 bands, 100 eV screening cutoff): 3.9 min on 16 vCPUs (Intel Xeon).", "r²SCAN single point with band energies (8 atoms, 75 k-points, bands at 8 k-points): 7 s on 4 vCPUs (Intel Xeon).", "r²SCAN+SOC single point with band energies (8 atoms, 75 k-points, with a search for the band edges over many further k-points): 49 s on 16 vCPUs (Intel Xeon).", "Together these used 2.3 vCPU-hours."]}}